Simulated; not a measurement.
{"material": "amorphous P₀.₇Mg₀.₃O₂.₀₅ on Si", "family": "amorphous insulators on silicon, germanium and other cubic channels", "design": {"channel": "Si", "host": "P", "guest": "Mg", "share": 0.3, "nitrogen": 0}, "what": "one cell of amorphous P₀.₇Mg₀.₃O₂.₀₅", "formula": "Mg11O76P26", "method": "Quenched from the melt with the learned potential PET-MAD, which also gave the vibrations, and relaxed with its cell in r²SCAN (our DFT code). The gap with vibrations is from one snapshot, so its difference from the gap at rest is noisy. A gap is at Γ. It passes over one filled level for every 20 anions, and up to as many empty ones that are spread over fewer than ten atoms. The optical permittivity is from r²SCAN in VASP.", "check_against_measurements": {"summary": "This method failed its check, against internal photoemission from one group on 12 channels and photoemission from seven groups on silicon. Between channels, a change in the insulator's conduction edge over the channel's valence edge was 0.68 eV off (root mean square), where 0.5 was allowed and predicting no change gives 0.70. A change of insulator was 0.69 eV off for electrons, against 0.64, and 0.87 for holes, against 0.92. Without silica, both were about twice as far off as predicting no change. Against internal photoemission, the conduction edges of insulators other than silica lay 0.5 eV too low on silicon, on average, and 0.5 eV too high on germanium. Barriers for holes were 0.7 eV too high on average, and Al₂O₃'s and HfO₂'s on silicon 0.9 to 2.3 eV too high. Nine of the alloy channels weren't compared, SiGe among them. The channel's gap, which the barrier for electrons subtracts, is unchecked, as are the density, the permittivity and the bonds.", "properties": {}}, "caveats": ["By our own rule, a cell is partly crystallised if its cations' strongest Bragg peak is over half a perfect crystal's. Glassy ones have 0.15 to 0.4 of it, and some lie between.", "The hybrid's gaps of these glasses can miss those of real films by about 2 eV either way. Silica's is 9.9 eV against a measured 8.9 (Afanas'ev and Stesmans, 2000)."], "quench_ps": 14.4, "partly_crystallised": false, "density_g_cm3": 2.171, "optical_permittivity_zz": 2.099, "gap_ev": {"r2scan": 5.743, "hse06": 6.913, "dielectric_dependent_pbe0": 10.128, "dielectric_dependent_pbe0_with_vibrations": 9.695}, "cations": {"Mg": {"anions_around": 4.636, "median_bond_angstrom": 1.978}, "P": {"anions_around": 3.962, "median_bond_angstrom": 1.546}}, "largest_force_left_ev_angstrom": 0.052, "structure_from_learned_potential": {"lattice_angstrom": [[12.088, 0.0, 0.0], [0.0, 12.088, 0.0], [0.0, 0.0, 12.088]], "sites_fractional": [["Mg", 0.9532, 0.1963, 0.5399], ["O", 0.5035, 0.7278, 0.7344], ["O", 0.7327, 0.783, 0.0045], ["O", 0.5319, 0.319, 0.8357], ["O", 0.4836, 0.4635, 0.981], ["Mg", 0.8356, 0.6279, 0.6584], ["Mg", 0.4967, 0.7845, 0.3576], ["O", 0.5355, 0.3099, 0.1096], ["O", 0.3434, 0.4028, 0.1242], ["O", 0.8691, 0.48, 0.7154], ["O", 0.1431, 0.5062, 0.7776], ["P", 0.0526, 0.2824, 0.3066], ["P", 0.1448, 0.3885, 0.7397], ["O", 0.6977, 0.6544, 0.7415], ["O", 0.4203, 0.0668, 0.4888], ["O", 0.1556, 0.3442, 0.292], ["P", 0.6027, 0.7865, 0.001], ["O", 0.3431, 0.6568, 0.6317], ["O", 0.2512, 0.2305, 0.5089], ["Mg", 0.8276, 0.3812, 0.9481], ["O", 0.3906, 0.3838, 0.5175], ["O", 0.0421, 0.8816, 0.8319], ["Mg", 0.226, 0.4782, 0.228], ["P", 0.5878, 0.6484, 0.7925], ["O", 0.5168, 0.5046, 0.1791], ["O", 0.0092, 0.6652, 0.0826], ["O", 0.5382, 0.528, 0.7975], ["O", 0.925, 0.7554, 0.713], ["O", 0.8499, 0.7377, 0.2998], ["O", 0.5221, 0.4245, 0.3642], ["O", 0.7515, 0.9469, 0.1349], ["P", 0.0207, 0.5454, 0.0694], ["P", 0.3145, 0.3008, 0.5882], ["O", 0.1521, 0.8058, 0.2443], ["O", 0.2135, 0.7318, 0.4264], ["O", 0.8003, 0.2681, 0.0842], ["P", 0.5166, 0.3671, 0.4805], ["P", 0.143, 0.9243, 0.9077], ["O", 0.0369, 0.1046, 0.7228], ["P", 0.1189, 0.6419, 0.4177], ["O", 0.7657, 0.978, 0.3399], ["O", 0.5973, 0.4021, 0.562], ["O", 0.9252, 0.4822, 0.0248], ["P", 0.5648, 0.4261, 0.8843], ["Mg", 0.0525, 0.8215, 0.1216], ["O", 0.6336, 0.1143, 0.2536], ["O", 0.3661, 0.864, 0.6659], ["Mg", 0.1938, 0.6072, 0.6586], ["P", 0.5268, 0.127, 0.5079], ["P", 0.3142, 0.957, 0.7375], ["P", 0.6395, 0.0167, 0.3274], ["O", 0.3917, 0.0412, 0.7753], ["P", 0.0896, 0.0317, 0.6385], ["O", 0.0835, 0.1526, 0.2805], ["O", 0.6059, 0.0849, 0.0121], ["P", 0.6402, 0.0123, 0.9188], ["P", 0.4636, 0.4102, 0.1021], ["P", 0.8016, 0.8959, 0.0374], ["O", 0.1361, 0.7482, 0.7036], ["P", 0.9155, 0.2304, 0.1173], ["O", 0.1326, 0.0463, 0.9175], ["O", 0.3544, 0.8106, 0.2992], ["O", 0.1612, 0.2973, 0.8209], ["O", 0.3765, 0.2462, 0.6779], ["O", 0.9665, 0.9875, 0.3371], ["O", 0.8743, 0.8616, 0.4712], ["O", 0.2509, 0.8967, 0.8305], ["O", 0.8304, 0.6628, 0.5021], ["O", 0.1178, 0.5788, 0.3117], ["O", 0.5791, 0.6867, 0.9154], ["O", 0.2349, 0.3916, 0.6422], ["O", 0.1579, 0.8491, 0.0018], ["O", 0.9202, 0.8681, 0.0288], ["O", 0.0886, 0.084, 0.5261], ["O", 0.6828, 0.4379, 0.9207], ["P", 0.477, 0.5342, 0.302], ["O", 0.6187, 0.0591, 0.8082], ["O", 0.9668, 0.3121, 0.2065], ["P", 0.908, 0.362, 0.7108], ["O", 0.766, 0.9717, 0.9292], ["O", 0.856, 0.2858, 0.6285], ["O", 0.0358, 0.914, 0.6321], ["O", 0.9017, 0.1205, 0.1909], ["O", 0.4879, 0.7745, 0.5282], ["O", 0.5201, 0.2419, 0.4391], ["O", 0.3543, 0.5357, 0.3101], ["O", 0.2191, 0.9387, 0.3924], ["O", 0.0371, 0.3612, 0.6681], ["O", 0.0639, 0.9895, 0.1543], ["O", 0.2218, 0.0094, 0.6566], ["O", 0.9921, 0.2141, 0.0233], ["Mg", 0.5011, 0.1722, 0.7603], ["P", 0.0082, 0.0564, 0.2363], ["O", 0.9875, 0.2841, 0.4103], ["O", 0.5746, 0.8938, 0.9299], ["O", 0.5721, 0.9168, 0.3108], ["O", 0.8629, 0.0671, 0.5021], ["P", 0.0331, 0.8121, 0.7213], ["O", 0.1233, 0.485, 0.0949], ["P", 0.4238, 0.7485, 0.6287], ["Mg", 0.0528, 0.1849, 0.8714], ["P", 0.8846, 0.7328, 0.4154], ["Mg", 0.6408, 0.1931, 0.1189], ["O", 0.6239, 0.0622, 0.4499], ["O", 0.5394, 0.7697, 0.101], ["O", 0.5692, 0.1503, 0.6192], ["O", 0.9137, 0.3113, 0.8288], ["Mg", 0.2587, 0.0719, 0.4675], ["O", 0.5409, 0.6313, 0.3402], ["O", 0.1221, 0.5742, 0.5215], ["P", 0.8635, 0.977, 0.4201], ["P", 0.2365, 0.8294, 0.3319], ["O", 0.0145, 0.7234, 0.4282]]}, "structure_after_r2scan": {"lattice_angstrom": [[11.925, -0.022, 0.044], [-0.022, 11.692, 0.108], [0.044, 0.108, 12.553]], "sites_fractional": [["Mg", 0.9406, 0.2004, 0.5217], ["O", 0.5003, 0.7236, 0.7322], ["O", 0.7341, 0.783, 0.9988], ["O", 0.5266, 0.3126, 0.8424], ["O", 0.4821, 0.4587, 0.985], ["Mg", 0.8437, 0.6196, 0.6941], ["Mg", 0.495, 0.7899, 0.3695], ["O", 0.5422, 0.3054, 0.1135], ["O", 0.3453, 0.3947, 0.1276], ["O", 0.8651, 0.4604, 0.7453], ["O", 0.1444, 0.5249, 0.7651], ["P", 0.0458, 0.2828, 0.3042], ["P", 0.1524, 0.4013, 0.7388], ["O", 0.6982, 0.6538, 0.7556], ["O", 0.4126, 0.0614, 0.4908], ["O", 0.1582, 0.3296, 0.2835], ["P", 0.6018, 0.7919, 0.9952], ["O", 0.3451, 0.6586, 0.616], ["O", 0.2488, 0.2381, 0.5149], ["Mg", 0.8354, 0.3879, 0.9289], ["O", 0.3896, 0.398, 0.507], ["O", 0.0608, 0.8806, 0.8417], ["Mg", 0.2286, 0.4709, 0.2267], ["P", 0.5835, 0.6485, 0.7977], ["O", 0.5194, 0.5058, 0.1747], ["O", 0.0115, 0.6675, 0.0919], ["O", 0.5318, 0.5252, 0.8052], ["O", 0.9328, 0.748, 0.7473], ["O", 0.7591, 0.7119, 0.366], ["O", 0.5278, 0.4278, 0.358], ["O", 0.7516, 0.9449, 0.1293], ["P", 0.0263, 0.5471, 0.0656], ["P", 0.3175, 0.3133, 0.5837], ["O", 0.1584, 0.8072, 0.2433], ["O", 0.1558, 0.7459, 0.433], ["O", 0.812, 0.2733, 0.0695], ["P", 0.5167, 0.3728, 0.4723], ["P", 0.1668, 0.9214, 0.9092], ["O", 0.0548, 0.1109, 0.745], ["P", 0.0888, 0.6309, 0.4125], ["O", 0.7475, 0.9456, 0.3428], ["O", 0.5998, 0.4056, 0.5499], ["O", 0.9375, 0.4884, 0.0049], ["P", 0.5618, 0.4212, 0.8899], ["Mg", 0.0706, 0.827, 0.1158], ["O", 0.6557, 0.1193, 0.2546], ["O", 0.3739, 0.8678, 0.6581], ["Mg", 0.1881, 0.6173, 0.6352], ["P", 0.5222, 0.1218, 0.5047], ["P", 0.3195, 0.9582, 0.7302], ["P", 0.6339, 0.0164, 0.3224], ["O", 0.3938, 0.0502, 0.7623], ["P", 0.0856, 0.0396, 0.6544], ["O", 0.0601, 0.144, 0.297], ["O", 0.6146, 0.0967, 0.005], ["P", 0.6496, 0.0236, 0.9153], ["P", 0.4666, 0.4058, 0.1042], ["P", 0.8058, 0.8976, 0.0348], ["O", 0.1408, 0.7599, 0.6953], ["P", 0.9258, 0.236, 0.1091], ["O", 0.1607, 0.0468, 0.9224], ["O", 0.3384, 0.8033, 0.3505], ["O", 0.1777, 0.3137, 0.8223], ["O", 0.3894, 0.2617, 0.6662], ["O", 0.9489, 0.9607, 0.3028], ["O", 0.8863, 0.8525, 0.4629], ["O", 0.2688, 0.8911, 0.8272], ["O", 0.8483, 0.6604, 0.5479], ["O", 0.1257, 0.5652, 0.3187], ["O", 0.57, 0.6923, 0.9134], ["O", 0.2386, 0.406, 0.6391], ["O", 0.1808, 0.8416, 0.0002], ["O", 0.9269, 0.871, 0.0316], ["O", 0.0761, 0.0942, 0.5459], ["O", 0.6817, 0.4348, 0.9212], ["P", 0.4788, 0.5375, 0.2925], ["O", 0.6328, 0.0724, 0.8074], ["O", 0.9623, 0.3136, 0.2061], ["P", 0.9168, 0.3439, 0.7233], ["O", 0.7759, 0.9792, 0.9305], ["O", 0.8649, 0.2727, 0.6388], ["O", 0.0172, 0.9239, 0.6548], ["O", 0.9046, 0.1169, 0.172], ["O", 0.5071, 0.7759, 0.5331], ["O", 0.5128, 0.242, 0.4395], ["O", 0.355, 0.534, 0.3022], ["O", 0.1932, 0.9519, 0.3894], ["O", 0.0423, 0.3626, 0.677], ["O", 0.0811, 0.9978, 0.1504], ["O", 0.2186, 0.0021, 0.6558], ["O", 0.0165, 0.2259, 0.0293], ["Mg", 0.5101, 0.177, 0.7484], ["P", 0.0059, 0.0505, 0.2263], ["O", 0.9832, 0.3025, 0.4046], ["O", 0.5799, 0.9032, 0.924], ["O", 0.5473, 0.9307, 0.2981], ["O", 0.8669, 0.0691, 0.4586], ["P", 0.0373, 0.8152, 0.7349], ["O", 0.1269, 0.4829, 0.0969], ["P", 0.4314, 0.749, 0.6236], ["Mg", 0.0762, 0.1909, 0.8828], ["P", 0.8528, 0.7126, 0.4393], ["Mg", 0.6564, 0.1922, 0.1173], ["O", 0.6178, 0.0595, 0.4409], ["O", 0.5365, 0.7771, 0.0917], ["O", 0.5713, 0.1383, 0.6104], ["O", 0.927, 0.2864, 0.8345], ["Mg", 0.2485, 0.0757, 0.4732], ["O", 0.5396, 0.6405, 0.3251], ["O", 0.0887, 0.573, 0.5205], ["P", 0.8599, 0.9619, 0.3993], ["P", 0.2169, 0.8334, 0.3454], ["O", 0.9652, 0.6743, 0.3815]]}, "run_times": ["r²SCAN and HSE06 on the channel's crystal in our DFT code (8 atoms): 26 s on 16 vCPUs (Intel Xeon).", "melt, quench and vibrations of the glass with PET-MAD, 6 runs (113 atoms): 2,626 to 3,773 s each on 4 vCPUs (AMD EPYC).", "r²SCAN relaxation of the glass in our DFT code, 6 runs (113 atoms): 287 to 612 s each on 16 vCPUs (AMD EPYC, Intel Xeon).", "levels of the glass in our DFT code, once with HSE06 and twice with dielectric-dependent PBE0, 6 runs (113 atoms): 266 to 525 s each on 16 vCPUs (AMD EPYC).", "melt and quench of the insulator on the channel with PET-MAD, 10 runs (226 atoms): 773 to 1,288 s each on 16 vCPUs (AMD EPYC, Intel Xeon).", "r²SCAN relaxation of the stack in our DFT code, 10 runs (226 atoms): 145 to 548 s each on 16 vCPUs (AMD EPYC, Intel Xeon)."]}